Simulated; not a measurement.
{"formula": "La4Cu3Zn", "space_group": "Pmm2", "property": "plasma frequency and Fermi velocity", "method": {"name": "r²SCAN", "program": "The DFT code and BoltzTraP2 26.3.1", "known_error": "In our tests on 28 metals, its plasma frequencies missed the measured ones by 13% in the median and were mostly too high, most of all in the magnets Fe and FeSn, at 1.7 and 2.6 times the measured."}, "notes": ["BoltzTraP2 interpolated the bands from 448 irreducible k-points. The sums over the Fermi surface are at 300 K, without spin–orbit coupling. The plasma frequency is Drude's, unscreened. All electrons are taken to have one mean free path λ, which isn't calculated. Correlations that make electrons heavier are left out."], "caution": "The crystal's structure or ground state is in some doubt; see the notes after the results.", "structure": {"cell": {"a": 4.485, "b": 4.5, "c": 9.998}, "sites": [["La", "1a", 0, 0, 0], ["La", "1b", 0, 0.5, 0.3088], ["La", "1c", 0.5, 0, 0.4939], ["La", "1d", 0.5, 0.5, 0.7877], ["Cu", "1a", 0, 0, 0.698], ["Cu", "1b", 0, 0.5, 0.5937], ["Cu", "1c", 0.5, 0, 0.2059], ["Zn", "1d", 0.5, 0.5, 0.0961]], "relaxed_in": "r²SCAN", "starting_structure": "a calculated one from the Alexandria database"}, "values": {"plasma_frequency_eV": 3.13, "rms_fermi_velocity_1e5_m_per_s": 3.2, "resistivity_times_mean_free_path_1e-16_ohm_m2": 17.3, "lowest_plasma_frequency_eV": 2.83, "highest_plasma_frequency_eV": 3.45, "resistivity_times_mean_free_path_along_best_axis_1e-16_ohm_m2": 15.0, "resistivity_times_mean_free_path_along_worst_axis_1e-16_ohm_m2": 19.4}, "ground_state": {"method": "r²SCAN", "program": "dft", "energy_above_hull_meV_per_atom": 18, "magnetic_order": "none"}, "notes_on_the_results": {"notes": ["The plasma frequency is 3.45 eV along b, 3.07 along a and 2.83 along c, with a root mean square of 3.13. On their own k-mesh, these sums have 0.92 states per eV and atom at the Fermi level.", "The resistivity times λ is 15.0 × 10⁻¹⁶ Ω m² along b, 18.0 along a and 19.4 along c, with a harmonic mean of 17.3.", "The remaining notes are on the crystal's structure and ground state.", "The crystal's relaxation moved far from the starting structure."]}, "run_times": {"this_property": ["r²SCAN single point with band energies (8 atoms, 216 k-points, bands at 75 k-points): 38 s on 4 vCPUs (AMD EPYC).", "r²SCAN single point with band energies, 4 runs (8 atoms, 216 k-points): from 24 s (bands at 195 k-points) to 30 s (bands at 320 k-points) on 16 vCPUs (AMD EPYC), summing to 1.8 min.", "BoltzTraP2, band interpolation and Boltzmann transport, 3 runs (8 atoms, 8 bands): from 3 s (75 irreducible k-points) to 3 s (448 irreducible k-points) on 4 vCPUs (Intel Xeon), summing to 9 s.", "Together these used 32 vCPU-minutes."]}}